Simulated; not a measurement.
{"formula": "Rb3CePu3S8", "space_group": "R-3m", "property": "orbital make-up of the electronic states", "method": {"name": "r²SCAN+rVV10, with Löwdin's projections of the states", "program": "our DFT code", "known_error": "In our tests on 61 crystals, our DFT code and VASP agreed within 0.05 eV on a centre and 1 point on a share nine times in ten, but another choice of orbitals often changes a share by 10 to 60% of itself, and typically moves a centre by 0.1 eV, or by 0.3 for an early metal's d and 0.7 for a metal's p."}, "notes": ["Our DFT code projects the states on free atoms' orbitals, made orthogonal by Löwdin's method, and our own script averages over energy, so counts and shares are approximate.", "A shell's centre is the mean energy of the middle 80% of its filled states, over all its element's atoms, and its marks are the means around their 10% and 90% points. Its count includes its share of the bonds, so a formally empty shell has one too.", "Energies are from the Fermi level, and states are counted down to −12 eV, or −17 for Rb 4p, Ce 5d, Pu 6d and S 3p. A shell may have gaps between its marks, so its centre is a mean and needn't be a level. Weight in a distant band can pull a mark far out, and the centre too.", "In reality the 5f states of Pu are much changed by spin–orbit coupling and by correlation, which are left out, so their figures are only a rough guide.", "Densities of states are of both spins, and are converged to about 5%, except beside narrow peaks and in dips. Those at the Fermi level are averaged over about 0.1 eV, so beside a steep edge they take in its tail.", "The empty d shell of Rb isn't projected on, though those of Ca, Sr and Ba are. So the other atoms' figures take in part of that weight, and can read up to about a fifth higher than they would beside one of those three.", "The rest of the states lies in shells that aren't named, such as most elements' outer s, or in no orbital, as between the atoms. Most metals' empty p shells aren't projected on, so their neighbours' counts and shares take in part of that weight.", "The d shells of Ce and Pu are wide enough to take in part of the neighbours' states, so their weight in the filled states and at the Fermi level can be too high.", "These states are calculated without spin–orbit coupling, which would split Ce 4f and Rb 4p.", "The remaining notes are on the crystal's structure and ground state.", "r²SCAN leaves the 4f electron of trivalent Ce at the Fermi level, which can make an insulator a metal. A partly filled 4f shell has several states in r²SCAN, and a calculation can end in one that is up to 0.1 eV per atom above the lowest.", "A partly filled 5f shell has several states in r²SCAN, and a calculation can end in one that is up to 0.1 eV per atom above the lowest, with another gap and another ranking of the magnetic orders.", "r²SCAN+rVV10 can give a metal moments that are too large, or that the real one lacks, and can choose the wrong order."], "caution": "The crystal's structure or ground state is in some doubt; see the notes after the results.", "values": {"filled_shells": {"Rb 4p": {"electrons_per_atom": 6.0, "centre_eV": -11.46, "lower_mark_eV": -12.0, "upper_mark_eV": -11.3}, "Ce 5d": {"electrons_per_atom": 1.9, "centre_eV": null, "lower_mark_eV": null, "upper_mark_eV": -2.3}, "Ce 4f": {"electrons_per_atom": 1.0, "centre_eV": -0.83, "lower_mark_eV": -2.5, "upper_mark_eV": 0.0}, "Pu 6d": {"electrons_per_atom": 2.1, "centre_eV": null, "lower_mark_eV": null, "upper_mark_eV": -2.4}, "Pu 5f": {"electrons_per_atom": 5.2, "centre_eV": -1.13, "lower_mark_eV": -2.5, "upper_mark_eV": -0.2}, "S 3p": {"electrons_per_atom": 4.7, "centre_eV": -2.77, "lower_mark_eV": -3.8, "upper_mark_eV": -1.8}}, "states_at_the_fermi_level_per_eV_per_atom": 0.88, "mean_states_per_eV_per_atom_in_ranges_from_the_fermi_level": {"−1.5 to 0 eV": 0.66, "−0.3 to 0 eV": 0.65, "0 to 0.3 eV": 0.24, "0 to 1.5 eV": 0.83}, "shares_at_the_fermi_level_percent": {"Pu 5f": 56, "Ce 4f": 40, "S 3p": 2, "Pu 6d": 1, "the rest": 1}, "states_at_the_fermi_level_per_eV_per_atom_of_its_element": {"Ce 5d": 0.006, "Ce 4f": 5.33, "Pu 6d": 0.032, "Pu 5f": 2.49, "S 3p": 0.032}}, "structure": {"cell": {"a": 8.233, "c": 22.953}, "sites": [["Rb", "9d", 0.5, 0, 0.5], ["Ce", "3a", 0, 0, 0], ["Pu", "9e", 0.5, 0, 0], ["S", "6c", 0, 0, 0.2687], ["S", "18h", 0.166, 0.834, 0.6034]], "relaxed_in": "r²SCAN+rVV10", "starting_structure": "a calculated one from the Alexandria database"}, "ground_state": {"method": "r²SCAN+rVV10", "program": "our DFT code", "energy_above_hull_meV_per_atom": 11, "magnetic_order": "ferromagnetic", "kind_of_order_is_decided_in_this_method": false}, "notes_on_the_results": {"notes": ["Part of Ce 5d lies far down, among the s bands, which pull its lower mark down to −12.4 eV, and can pull its centre too, which comes out at −4.09 eV, so neither is given as a value.", "Part of Pu 6d lies far down, among the s bands, which pull its lower mark down to −12.6 eV, and can pull its centre too, which comes out at −4.89 eV, so neither is given as a value.", "Within 1.5 eV of the Fermi level the density of states, per eV and atom and averaged over about 0.1 eV, is highest (2.17) at +1.40 eV. Unaveraged, it is under 0.002, as in a gap or a very light band, from about +0.03 to +0.48 eV.", "The remaining notes are on the crystal's structure and ground state.", "The ground state's moments on plutonium are the spins alone, without the orbital moments that spin–orbit coupling brings. The real moments on plutonium, and their order, may be quite different, or they may vanish.", "The magnetic order is undecided, since the lowest states are too close to rank with confidence.", "The ground state's Fermi level lies less than 0.1 eV below a gap of about 0.5 eV, with 1 hole between them for every 15 atoms. r²SCAN puts the filled 5f levels of plutonium too high and the empty ones too low, which can close a gap, and then makes its magnetic order unreliable."]}, "run_times": {"this_property": ["Our DFT code, r²SCAN+rVV10 single point with density of states (15 atoms, 5×5×5 k-mesh, 10×10×10 k-mesh for the density of states, spin-polarised): 2.9 min on 16 vCPUs (Intel Xeon)."]}}